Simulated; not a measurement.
{"formula": "Ba8NiAu2", "space_group": "C2/m", "property": "one free layer's structure and bands, and the energy to peel it off the crystal", "method": {"name": "r²SCAN+rVV10", "program": "dft", "known_error": "In our tests its exfoliation energies lay within the wide scatter of measurements for three crystals and 35% under the one measurement for a fourth, and of gapless layers only graphene has been compared, whose work function it put 0.3 eV too low."}, "notes": ["The layer's values leave out spin–orbit coupling.", "The layer was relaxed with about 14 Å of vacuum between its images, keeping its symmetry, and wasn't tested for distortions or unstable vibrations. Its cell is converged to about 0.3% by its stress, with any steps made between relaxations in fixed cells.", "The space group and the ground state are the bulk crystal's, as are the sizes of the errors in the later notes, though their warnings about the method hold for the layer too.", "The remaining notes are on the crystal's structure and ground state.", "r²SCAN+rVV10 can give a metal moments that are too large, or that the real one lacks, and can choose the wrong order."], "caution": "Some of these results are doubtful; see the notes after them.", "values": {"exfoliation_energy_meV_per_Å2": 37.3, "exfoliation_energy_meV_per_atom": 235, "layer_band_gap_eV": 0.0, "layer_states_at_fermi_level_per_eV_per_atom": 0.68, "layer_work_function_eV": 2.44, "layer_magnetic_order": null, "layer_thickness_between_outermost_nuclei_Å": 5.12, "layer_strain_when_freed_percent": {"least": -0.6, "greatest": 2.0}, "layer_spacing_in_the_crystal_Å": 7.81, "shortest_contact_between_layers_Å": 4.51}, "structure": {"free_layer": {"layer_group_in_its_standard_setting": "c2/m11", "cell": {"a": 8.849, "b": 8.849, "gamma": 115.92}, "columns": ["element", "x", "y", "height_Å"], "atoms": [["Ba", 0.6248, 0.3752, -2.559], ["Ba", 0.1148, 0.8851, -2.436], ["Ba", 0.1135, 0.362, -1.188], ["Ba", 0.638, 0.8865, -1.188], ["Ba", 0.362, 0.1135, 1.188], ["Ba", 0.8865, 0.638, 1.188], ["Ba", 0.8851, 0.1148, 2.436], ["Ba", 0.3752, 0.6248, 2.559], ["Ni", 0.0, 0.0, 0.0], ["Au", 0.2573, 0.7427, -0.043], ["Au", 0.7427, 0.2573, 0.043]], "relaxed_in": "r²SCAN+rVV10"}, "bulk_crystal": {"cell": {"a": 15.089, "b": 9.204, "c": 7.815, "beta": 91.56}, "sites": [["Ba", "4i", 0.12, 0, 0.3141], ["Ba", "4i", 0.3661, 0, 0.6543], ["Ba", "8j", 0.1196, 0.241, 0.8415], ["Ni", "2a", 0, 0, 0], ["Au", "4i", 0.2565, 0, 0.0002]], "relaxed_in": "r²SCAN+rVV10", "starting_structure": "a calculated one from the Alexandria database"}}, "ground_state": {"method": "r²SCAN+rVV10", "program": "dft", "energy_above_hull_meV_per_atom": 52, "magnetic_order": "ferromagnetic", "kind_of_order_is_decided_in_this_method": false}, "notes_on_the_results": {"notes": ["Those differ slightly, which adds to the error of any difference between the runs, and can by itself fail a check.", "The crystal's moments died in the free layer, and its values are without them. But its runs passed through a lower state on the way, so it may well be magnetic, and no order is given.", "The shortest contact between the crystal's layers is Ba–Ba, which may be partly a chemical bond, unlike those in the van der Waals crystals of our tests.", "The remaining notes are on the crystal's structure and ground state.", "The magnetic order is undecided, since no order with opposed spins was tried."]}, "run_times": {"this_property": ["r²SCAN+rVV10 single point, 10 runs (11 atoms, 441 k-points, spin-polarised): 2.7 to 7.0 min each on 16 vCPUs (AMD EPYC), summing to 47 min.", "r²SCAN+rVV10 single point, 5 runs (11 atoms, 49 k-points, cell with vacuum): from 45 s to 5.3 min (spin-polarised) on 16 vCPUs (AMD EPYC), summing to 20 min.", "r²SCAN+rVV10 relaxation in a fixed cell, 4 runs (11 atoms, 49 k-points, cell with vacuum, 5 steps): 2.4 to 3.0 min each on 16 vCPUs (AMD EPYC), summing to 10 min.", "r²SCAN+rVV10 single point with band energies (11 atoms, 49 k-points, bands at 73 k-points, cell with vacuum): 78 s on 16 vCPUs (Intel Xeon).", "Together these used 21 vCPU-hours."]}}